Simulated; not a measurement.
{"formula": "NiVAsO6", "space_group": "P-31c", "property": "orbital make-up of the electronic states", "method": {"name": "r²SCAN+U (U = 2.4 eV on Ni and 1 eV on V), with Löwdin's projections of the states", "program": "our DFT code", "known_error": "In our tests on eleven compounds of Cr to Ni, VASP's U, which acts on other orbitals than our DFT code's, gave the d states 1 to 9 points more of the valence edge, in one made the lowest empty state another band's, and moved the d states' centre up by up to 0.4 eV and the anion's p down by up to 0.6 in the five where those were compared, while another choice of orbitals often changes a share by 10 to 60% of itself."}, "notes": ["Our DFT code projects the states on free atoms' orbitals, made orthogonal by Löwdin's method, and our own script averages over energy, so counts and shares are approximate.", "A shell's centre is the mean energy of the middle 80% of its filled states, over all its element's atoms, and its marks are the means around their 10% and 90% points. Its count includes its share of the bonds, so a formally empty shell has one too.", "What a shell has below the lowest energy that is counted, as in the 2s bands of N, O and F, is left out, so its count can be short.", "Energies are from the valence-band top, and states are counted down to −12 eV, or −17 for As 4s. A shell may have gaps between its marks, so its centre is a mean and needn't be a level. Weight in a distant band can pull a mark far out, and the centre too.", "The U lowers the filled states of the shell that it acts on and raises the empty ones, so these figures depend on its size.", "The shares of the highest filled and the lowest empty state are means over any states that are degenerate with them. Those within 0.3 eV can differ, since a flatter band nearby can outweigh that state.", "The rest of the states lies in shells that aren't named, such as most elements' outer s, or in no orbital, as between the atoms. Most metals' empty p shells aren't projected on, so their neighbours' counts and shares take in part of that weight.", "The remaining notes are on the crystal's structure and ground state.", "In our tests on oxides of divalent Mn or Ni, the gap in r²SCAN with a U was mostly too narrow, by up to 1.8 eV.", "r²SCAN+U can choose the wrong magnetic order, or give one to a crystal that really has none."], "values": {"filled_shells": {"Ni 3d": {"electrons_per_atom": 8.2, "centre_eV": -2.51, "lower_mark_eV": -4.9, "upper_mark_eV": -0.9}, "V 3d": {"electrons_per_atom": 2.8, "centre_eV": -3.61, "lower_mark_eV": -6.2, "upper_mark_eV": -1.3}, "As 4s": {"electrons_per_atom": 0.6, "centre_eV": -9.31, "lower_mark_eV": -9.6, "upper_mark_eV": -6.4}, "As 4p": {"electrons_per_atom": 1.1, "centre_eV": -5.7, "lower_mark_eV": -6.4, "upper_mark_eV": -3.1}, "O 2p": {"electrons_per_atom": 4.9, "centre_eV": -2.88, "lower_mark_eV": -6.1, "upper_mark_eV": -0.6}}, "shares_within_0.3_eV_of_the_valence_band_top_percent": {"O 2p": 86, "Ni 3d": 11, "V 3d": 2, "the rest": 1}, "shares_within_0.3_eV_of_the_conduction_band_bottom_percent": {"V 3d": 73, "O 2p": 18, "As 4s": 5, "Ni 3d": 1, "the rest": 3}, "shares_of_the_highest_filled_state_percent": {"O 2p": 82, "Ni 3d": 17, "the rest": 1}, "shares_of_the_lowest_empty_state_percent": {"V 3d": 73, "O 2p": 14, "As 4s": 7, "the rest": 5}}, "structure": {"cell": {"a": 4.83, "c": 8.784}, "sites": [["Ni", "2b", 0, 0, 0], ["V", "2c", "1/3", "2/3", 0.25], ["As", "2d", "2/3", "1/3", 0.25], ["O", "12i", 0.007, 0.3633, 0.6356]], "relaxed_in": "r²SCAN+U (U = 2.4 eV on Ni and 1 eV on V)", "starting_structure": "a calculated one from the Alexandria database"}, "ground_state": {"method": "r²SCAN+U", "program": "our DFT code", "energy_above_hull_meV_per_atom": 76, "magnetic_order": "antiferromagnetic"}, "run_times": {"this_property": ["Our DFT code, r²SCAN+U single point with density of states (18 atoms, 108 k-points, 1,183-point k-mesh for the density of states, spin-polarised): 40 s on 16 vCPUs (AMD EPYC)."]}}